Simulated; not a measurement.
{"material": "Fm-3m Yb(100) on I4/mmm Pt₂Si(100)", "family": "joints between two conductors", "design": {"substrate": "Pt2Si", "film": "Yb", "fit": 1}, "method": "One abrupt interface between two stoichiometric slabs in vacuum, at 0 K, with the film strained to the substrate. Indices are on the axes of each space group's standard setting. Each crystal was relaxed beforehand in r²SCAN+rVV10 in VASP. The learned potential PET-MAD ranked its faces and endings, and with D3 chose the arrangement, and but for magnetic metals and some other magnets set the film's thinning and inner displacements and each slab's far face, which DFT holds as they are. r²SCAN+rVV10 in our DFT code (PAW, 480 eV, dipole correction) relaxed up to 6 Å on each side of the interface, and the same atoms of each slab alone, for up to three pairs of endings. The values are those of the pair with the highest work of separation less the cost of its two cuts, which is the potential's less what the bare slabs gain in DFT.", "check_against_measurements": {"summary": "The works were compared with published values for 30 pairs. The 6 pairs of solid elements, whose values rest on estimated surface energies, were 0.27 J/m² off (root mean square), but the 24 of a metal on a carbide, nitride or boride, mostly measured as liquid drops and then raised by 28% (the median by which the solid metals' calculated surface energies exceed their liquids' measured surface tensions), were 1.3 J/m² too high on average, and their differences hardly beat predicting none (1.15 against 1.26 J/m²). The work functions of 41 faces, nearly all of elements, were 0.31 eV off, and 0.11 eV too low on average. Works between other compounds, and the distance, are unchecked. About a fifth of the library was added after this comparison: most of its magnets, ordered alloys and semimetals, every crystal of over 24 atoms, and those with Pr, Nd or a noble gas.", "properties": {"work of separation": {"bar": "missed, with an error in a change of 1.18 J/m², against a bar of 0.45 and 1.44 for predicting no change", "least_change_taken_as_resolved": "1.45 J/m²"}, "contact potential": {"bar": "missed, with an error in a change of 0.41 eV, against a bar of 0.30 and 0.82 for predicting no change", "least_change_taken_as_resolved": "0.45 eV"}}}, "warnings": ["Nothing tests how far the two crystals would react in time, or whether this interface could be grown. Other faces, endings or oxygen contents can give very different values."], "caution": "Some of these results are doubtful; see the notes after them.", "substrate": {"formula": "Pt2Si", "space_group": "I4/mmm", "lattice_lengths_A": [3.938, 3.938, 5.954], "face": "(100)", "cells_in_the_ending": 1, "outer_planes_before_relaxing": "Pt₂Si, Pt₂Si at 2.0 Å", "on_the_relaxed_bare_face": "each element's outermost atom lies at a depth of 0.0 Å for Si and 0.1 Å for Pt", "bare_work_function_eV": 5.32}, "film": {"formula": "Yb", "space_group": "Fm-3m", "lattice_lengths_A": [5.35, 5.35, 5.35], "face": "(100)", "cells_in_the_ending": 1, "outer_planes_before_relaxing": "Yb, Yb at 2.7 Å", "note": "The lattice lengths are the unstrained crystal's, and the bare levels the strained film's.", "bare_work_function_eV": 2.72}, "fit": "3 cells of Yb(100) on 2 of Pt₂Si(100), with [011] along [010], in 46.9 Å² and 51 atoms; the film is strained by +4.9% and +4.1% in the plane and −9.5% along its normal", "values": {"work_of_separation_J_per_m2": 3.35, "shortest_distance_across_A": 2.73, "contact_potential_eV": -2.6}, "standard_errors": {}, "definitions": {"work_of_separation_J_per_m2": "The energy to part the interface into two relaxed slabs, with the film still strained.", "shortest_distance_across_A": "The shortest distance between an atom of the substrate and one of the film.", "contact_potential_eV": "The film's work function less the substrate's, on the bare faces that join."}, "search": ["the learned potential PET-MAD, with D3's dispersion, relaxed 32 placings, and has a work of separation of 2.98 J/m² for this one", "Pt₂Si ends, before relaxing and in one cell of its face, in Pt₂Si, Pt₂Si at 2.0 Å", "the potential has no spin, and was given Ca in place of Yb"], "other_endings": [], "bonding": "shortest distance across 2.73 Å (Yb–Si, the film's atom first); contacts within 1.17 times their covalent radii and 0.7 Å of both atoms' shortest: Yb–Si 6.4 per nm² at 2.73–3.19 Å, Yb–Pt 29.9 per nm² at 2.82–3.36 Å", "structure": {"cell_A": [[3.938, 0.0, 0.0], [0.0, 11.909, 0.0], [0.0, 0.0, 35.84]], "symbols": "Pt Pt Si Pt Pt Si Pt Pt Si Pt Pt Si Pt Pt Si Pt Pt Si Pt Pt Si Pt Pt Si Pt Pt Si Pt Pt Si Pt Pt Si Pt Pt Si Yb Yb Yb Yb Yb Yb Yb Yb Yb Yb Yb Yb Yb Yb Yb", "substrate_atoms": 36, "positions_from_the_learned_potential_A": [[3.94, 1.57, 6.86], [3.94, 4.38, 6.86], [1.97, 2.98, 6.79], [1.97, 4.48, 8.8], [1.97, 1.47, 8.8], [0.0, 0.0, 8.68], [0.0, 1.48, 10.74], [3.94, 4.47, 10.74], [1.97, 2.98, 10.73], [1.97, 4.45, 12.69], [1.97, 1.49, 12.71], [0.0, 0.0, 12.7], [0.0, 1.43, 14.68], [3.94, 4.3, 14.59], [1.97, 2.92, 14.76], [1.97, 4.55, 16.67], [1.97, 1.36, 16.66], [3.94, 11.9, 16.82], [3.94, 7.52, 6.86], [3.94, 10.33, 6.86], [1.97, 8.93, 6.79], [1.97, 10.44, 8.8], [1.97, 7.43, 8.8], [0.0, 5.96, 8.68], [0.0, 7.44, 10.74], [3.94, 10.43, 10.74], [1.97, 8.93, 10.73], [1.97, 10.42, 12.71], [1.97, 7.45, 12.69], [0.0, 5.95, 12.72], [0.0, 7.6, 14.59], [0.0, 10.47, 14.68], [1.97, 8.98, 14.75], [1.97, 10.53, 16.66], [1.97, 7.37, 16.67], [3.94, 5.96, 16.29], [0.02, 9.9, 29.05], [1.99, 7.92, 26.39], [0.02, 9.91, 23.72], [1.98, 8.06, 21.3], [3.94, 9.05, 18.05], [0.02, 5.93, 29.05], [1.99, 3.95, 26.39], [0.02, 5.94, 23.72], [1.99, 3.82, 21.3], [0.03, 5.94, 19.07], [0.02, 1.96, 29.05], [1.99, 11.89, 26.39], [0.02, 1.97, 23.72], [1.97, 11.91, 19.67], [3.93, 2.85, 18.04]], "relaxed_positions_A": [[3.94, 1.57, 6.86], [3.94, 4.38, 6.86], [1.97, 2.98, 6.79], [1.97, 4.48, 8.8], [1.97, 1.47, 8.8], [0.0, 0.0, 8.68], [0.0, 1.48, 10.74], [3.94, 4.47, 10.74], [1.97, 2.98, 10.73], [1.97, 4.45, 12.71], [1.97, 1.5, 12.72], [-0.0, 0.0, 12.7], [-0.0, 1.46, 14.68], [3.94, 4.36, 14.63], [1.97, 2.95, 14.81], [1.97, 4.53, 16.79], [1.97, 1.37, 16.72], [3.94, 11.9, 16.68], [3.94, 7.52, 6.86], [3.94, 10.33, 6.86], [1.97, 8.93, 6.79], [1.97, 10.44, 8.8], [1.97, 7.43, 8.8], [0.0, 5.96, 8.68], [0.0, 7.44, 10.74], [3.94, 10.43, 10.74], [1.97, 8.93, 10.73], [1.97, 10.42, 12.72], [1.97, 7.46, 12.71], [-0.0, 5.95, 12.71], [-0.0, 7.55, 14.62], [-0.0, 10.45, 14.68], [1.97, 8.96, 14.8], [1.97, 10.51, 16.73], [1.97, 7.39, 16.79], [3.94, 5.96, 16.34], [0.01, 9.91, 28.23], [1.97, 7.93, 25.57], [0.01, 9.92, 22.9], [1.98, 8.05, 20.89], [3.94, 9.06, 18.13], [0.01, 5.94, 28.23], [1.97, 3.96, 25.57], [0.01, 5.95, 22.9], [1.98, 3.84, 20.88], [0.01, 5.95, 19.08], [0.01, 1.97, 28.23], [1.97, 11.9, 25.57], [0.01, 1.98, 22.9], [1.97, 11.91, 19.65], [3.94, 2.84, 18.1]], "largest_force_eV_per_A": 0.025}, "notes_on_the_results": {"warnings": ["In the joined cell, through much of the slab of Yb, some distances between neighbours have changed by about 0.3 Å beyond any strain, so it may no longer have the structure that is named."]}, "run_times": ["structure search with the learned potential PET-MAD and D3 (51 atoms): 107 s on 16 vCPUs (AMD EPYC).", "r²SCAN+rVV10 relaxation of a slab in our DFT code, 2 runs (15 to 51 atoms): 203 to 542 s each on 16 vCPUs (AMD EPYC).", "r²SCAN+rVV10 single point of a slab in our DFT code, 2 runs (15 to 51 atoms): 110 to 405 s each on 16 vCPUs (AMD EPYC).", "r²SCAN+rVV10 relaxation of a slab in our DFT code (36 atoms): 77 s on 16 vCPUs (AMD EPYC).", "r²SCAN+rVV10 single point of a slab in our DFT code (36 atoms): 43 s on 16 vCPUs (AMD EPYC)."]}